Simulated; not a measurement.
{"formula": "LiCoInF6", "space_group": "P4_2nm", "property": "effective masses", "method": {"name": "r²SCAN+U without spin–orbit coupling or phonons, as the bare bands' conductivity masses, averaged over each edge's carriers at 300 K", "program": "The DFT code and BoltzTraP2 26.3.1"}, "notes": ["A carrier's mass is the harmonic mean over directions.", "The distance to the next band is the least at one k-point, among the states within 0.1 eV of the edge.", "The masses are averaged over magnetic domains.", "Spin–orbit coupling on its heavy atoms can change the masses markedly.", "The moments are held in their order, which a real crystal may have lost at 300 K. Another order, even of nearly the same energy, can halve or double a heavy mass.", "Values are capped at 50 mₑ. A heavier mass is only rough, and the interpolation's noise can make it far too light.", "These masses can depend strongly on the U, and with the same U two codes differed by a quarter in one of our tests. Real carriers in such a crystal may hop as small polarons, which are left out.", "The remaining notes are on the crystal's structure and ground state.", "In our tests on five chlorides and bromides, the gap in r²SCAN with a U was up to 1.5 eV too narrow. We have tested no fluoride, whose gap may be several eV too narrow.", "r²SCAN+U can choose the wrong magnetic order, or give one to a crystal that really has none."], "caution": "Some of these results are doubtful; see the notes after them.", "structure": {"cell": {"a": 4.759, "c": 9.519}, "sites": [["Li", "2a", 0, 0, 0], ["Co", "2a", 0, 0, 0.331], ["In", "2a", 0, 0, 0.6648], ["F", "4c", 0.1915, 0.1915, 0.1639], ["F", "4c", 0.1982, 0.1982, 0.4961], ["F", "4c", 0.1993, 0.1993, 0.8325]], "relaxed_in": "r²SCAN+U (U = 2.3 eV on Co)", "starting_structure": "a calculated one from the Alexandria database"}, "values": {"electron_mass_mₑ": 0.6, "electron_masses_by_direction_mₑ": {"in the ab plane": 0.61, "along c": 0.58}, "electron_density_of_states_mass_mₑ": 0.59, "effective_density_of_conduction_states_at_300_K_per_cm3": 1.1e+19, "distance_to_the_next_conduction_band_of_its_spin_eV": 0.46, "hole_mass_mₑ": "over 50", "hole_masses_by_direction_mₑ": {"in the ab plane": "over 50", "along c": "over 50"}, "hole_density_of_states_mass_mₑ": 31, "effective_density_of_valence_states_at_300_K_per_cm3": 4.3e+21, "distance_to_the_next_valence_band_of_its_spin_eV": 0.0}, "ground_state": {"method": "r²SCAN+U", "program": "dft", "energy_above_hull_meV_per_atom": 7, "magnetic_order": "antiferromagnetic", "kind_of_order_is_decided_in_this_method": false}, "notes_on_the_results": {"notes": ["Holes: 74 mₑ in the ab plane and 1900 along c, with a harmonic mean of 110. Their density-of-states mass, with all bands and valleys, is 30.8 mₑ. Two bands of one spin meet at the edge, to within 5 meV.", "The magnetic cell is twice as large as the crystal's primitive cell. That folds the bands, so the next band can be the same one, brought from another wavevector.", "The remaining notes are on the crystal's structure and ground state.", "The magnetic order is undecided, since the lowest states are too close to rank with confidence.", "The gap depends on the order: in r²SCAN+U and on the same k-points, another state, with a net moment of 3.0 μB per formula unit, has a gap that is 0.10 eV narrower."], "on_the_method": {"known_error": "We have no test on magnets or on bands as narrow as its holes', whose masses depend strongly on the functional and the U, and whose real carriers often hop as small polarons."}}, "run_times": {"this_property": ["r²SCAN+U single point with band energies, 5 runs (36 atoms, 96 k-points, spin-polarised): from 39 s (bands at 38 k-points) to 7.7 min (bands at 320 k-points) on 16 vCPUs, summing to 16 min.", "BoltzTraP2, band interpolation and Boltzmann transport (36 atoms, 10 bands, 264 irreducible k-points): 5 s on 4 vCPUs (AMD EPYC).", "Together these used 4.3 vCPU-hours."]}}